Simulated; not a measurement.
{"formula": "SrIn2O4", "space_group": "Pnma", "property": "point defect", "of": {"defect": "O vacancy", "site": ["O", "4c", 0.4773, 0.25, 0.2828]}, "method": {"name": "HSE06 supercell at one k-point, with the atoms relaxed from where r²SCAN left them after a search in PBEsol, and corrected for its size, with r²SCAN's changes of energy in a larger supercell of 168 atoms", "program": "VASP 6.6.1, with our DFT code for the band gap and the permittivities, and pydefect 0.10.1 for the correction", "known_error": "Seven anion vacancies' levels were 0.5 eV from measured ones on average; those tests had no larger supercell and no relaxation in the hybrid."}, "notes": ["An element's sites are numbered in the order in which the structure lists them.", "The remaining notes are on the crystal's structure and ground state.", "The gap in r²SCAN is typically 20 to 30% too narrow, by our tests."], "caution": "Some of these results are doubtful; see the notes after them.", "values": {"host_band_gap_eV": 3.48, "stable_charges": [2, 1, 0], "further_charges_may_be_stable": true, "transition_levels": [{"charges": "+2/+1", "above_valence_band_eV": 2.62, "below_conduction_band_eV": 0.87}, {"charges": "+1/0", "above_valence_band_eV": 2.77, "below_conduction_band_eV": 0.71}], "capture_of_a_carrier": {"charge_before": 1, "captures": "hole", "zero_phonon_line_eV": 2.62, "relaxation_energy_eV": 0.91, "mean_phonon_energy_meV": 45, "huang_rhys_factor": 20.3, "classical_barrier_to_nonradiative_capture_eV": 0.8, "emission_peak_if_radiative_eV": 1.71, "emission_width_at_300_K_eV": 0.57}}, "structure": {"cell": {"a": 9.85, "b": 3.276, "c": 11.531}, "sites": [["Sr", "4c", 0.2442, 0.25, 0.1526], ["In", "4c", 0.0695, 0.25, 0.3887], ["In", "4c", 0.0812, 0.25, 0.8939], ["O", "4c", 0.0805, 0.25, 0.5745], ["O", "4c", 0.2933, 0.25, 0.8334], ["O", "4c", 0.3792, 0.25, 0.5211], ["O", "4c", 0.4773, 0.25, 0.2828]], "relaxed_in": "r²SCAN", "starting_structure": "a measured one from the Crystallography Open Database"}, "ground_state": {"method": "r²SCAN", "program": "our DFT code", "energy_above_hull_meV_per_atom": 0, "magnetic_order": "none"}, "notes_on_the_results": {"notes": ["Charges from +2 to 0 were calculated, in a supercell of 84 atoms whose images lie 9.8 Å apart. There, at one mean-value k-point, away from Γ, VASP relaxed 18 defect structures with PBEsol, and then, with r²SCAN, the best at each charge that the defect held. A relaxation stops, often at its first step in the second functional, once it is predicted to gain under 4 meV more in the first or 8 meV in the second, and that gain is counted. One that runs out of steps may have up to 50 meV left. The size correction (after Kumagai and Oba) uses a static permittivity of 12.5 to 14.5 by axis. Each of three sites of O had its own search through the charges. The numbers here are for the site O4, on which the defect costs least in r²SCAN, to within 0.1 eV, in mid-gap. Of the four sites that O has, only three were calculated.", "VASP then relaxed the perfect cell and three of the defect's structures in HSE06, on the same lattice. The perfect cell's atoms moved by up to 0.01 Å, which gained 0.02 eV, and the defect's structures were given the same moves beforehand. The valence-band top is the perfect cell's highest level, moved by r²SCAN's step from its k-point to the true top. The gap of 3.48 eV is HSE06's by our DFT code on r²SCAN's structure, plus the 0.02 eV by which relaxing widened it at the cell's k-point.", "With r²SCAN, VASP also relaxed the states that are stable or nearly so in a larger supercell, of 168 atoms whose images lie 13.9 Å apart, and corrected them likewise. That changed their energies by +0.02 eV at +2, +0.01 eV at +1 and +0.02 eV at 0. HSE06 wasn't run in that cell, and its energies at those charges are given the same changes.", "As the Fermi level rises through the gap, the defect's charge goes from +2 to +1, then 0. (+2/+1) lies 2.62 eV above the valence-band top and 0.87 eV below the conduction-band bottom. (+1/0) lies 2.77 eV above the valence-band top and 0.71 eV below the conduction-band bottom. No negative state was found to be stable in the gap.", "Counting from the valence-band top, the study from r²SCAN's energies, in HSE06's gap of 3.46 eV on r²SCAN's structure, has (+2/+1) at 2.54 eV; (+1/0) at 2.75 eV.", "At a charge of +2, its 3 nearest In (at first 2.16 Å away) move about 0.25 Å outwards. At a charge of +1, with one unpaired electron and 43% of the atoms' spin on three In and one O, its 3 nearest In (at first 2.16 Å away) move about 0.1 Å outwards. At a charge of 0, its 3 nearest In (at first 2.16 Å away) move about 0.1 Å inwards.", "The defect's own relaxation in HSE06 gained 0.01 eV at +2, 0.01 eV at +1 and 0.01 eV at 0.", "At a charge of +1 the defect can capture a hole from the valence-band top, which frees 2.62 eV. The atoms then move, by 3.2 amu^½ Å in mass-weighted distance, and give 0.91 eV to phonons, so the emission peaks at 1.71 eV. Of that relaxation, 0.31 eV is the correction for the cell's size, mostly for the ions' polarisation beyond it. The motion and its forces are only those within the cell. By the forces that set off that motion, the phonons' mean energy is 45 meV, and so the Huang–Rhys factor is 20. That makes the band 0.47 eV wide at half its height in the cold, and 0.57 eV at 300 K. The two states' parabolas cross 0.80 eV up, which is the classical barrier to capture without light. Any error in HSE06's gap passes into these energies. Stiff modes rule the phonons' mean energy, so the Huang–Rhys factor is a lower bound. In our one test, HSE06 put the emission of C in GaN 0.6 eV too low.", "No run was made at a negative charge, since the search stops where PBEsol shows no level of the defect's own for more electrons, so such a state isn't ruled out.", "The levels on the other sites are only for information, and are from r²SCAN's energies in the first supercell, counted from HSE06's valence-band top. On O1 it costs 0.04 eV more in mid-gap, and has (+2/+1) at 2.57 eV; (+1/0) at 2.81 eV. On O2 it costs 0.86 eV more in mid-gap, and has (+2/+1) at 2.13 eV; (+1/0) at 2.47 eV.", "The charge +1 is stable by only 0.07 eV, which is within this method's error, so it may not be stable at all. HSE06 often makes so wide a gap too narrow, by a few tenths of an eV or, in the widest, by over 2 eV, so levels may lie further from one edge or both than is given, and one just inside the true gap may be missed."]}, "run_times": {"this_property": ["Our DFT code, r²SCAN single point (28 atoms, 24 k-points): 14 s on 4 vCPUs (Intel Xeon 6975P-C).", "Our DFT code, HSE06 single point with band energies (28 atoms, 24 k-points, bands at 7 k-points): 2.5 min on 16 vCPUs (AMD EPYC).", "Our DFT code, r²SCAN single point with band energies (28 atoms, 81 k-points, bands at 4 k-points): 41 s on 4 vCPUs (Intel Xeon Platinum 8259CL).", "Our DFT code, r²SCAN DFPT Γ-point phonons, permittivity and Born charges with their ground state (28 atoms, 48 k-points, further k-points of its own for the field's response): 22 min on 4 vCPUs (Intel Xeon Platinum 8259CL).", "pydefect, finite-size charge corrections, 24 runs: 2 to 3 s each on 4 vCPUs (AMD EPYC), summing to 63 s.", "Its runs, timed or not, include those on the perfect crystal, and the semilocal search for the defect's structures."]}}